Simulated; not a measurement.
{"formula": "PbY2Br2", "space_group": "R-3m", "property": "band gap", "method": {"name": "HSE06, without phonons or spin–orbit coupling, but for the values that name the coupling", "program": "dft", "known_error": "In our tests on ten halides of Tl or Pb, HSE06 without spin–orbit coupling missed the measured gap by 0.3 eV on average, either way."}, "notes": ["The change that spin–orbit coupling makes to the gap is from HSE06 made self-consistent with it.", "In our tests on five halides of Tl or Pb, HSE06's gap with the coupling was 0.4 to 1.0 eV narrower than the measured one.", "Coordinates of k are in the reciprocal axes of the conventional cell."], "caution": "Some of these results are doubtful; see the notes after them.", "values": {"band_gap_eV": 0.3, "gap_type": "indirect", "valence_top_at": "Γ", "conduction_bottom_at": "zone-boundary point k = (0, 0.5, 1)", "least_direct_gap_eV": 0.97, "least_direct_gap_at": "zone-boundary point k = (0, 0.5, 1)", "band_gap_with_spin_orbit_eV": 0.0}, "structure": {"cell": {"a": 4.289, "c": 29.513}, "sites": [["Pb", "3a", 0, 0, 0], ["Y", "6c", 0, 0, 0.3925], ["Br", "6c", 0, 0, 0.2179]], "relaxed_in": "r²SCAN+rVV10", "starting_structure": "a calculated one from the Alexandria database"}, "ground_state": {"method": "r²SCAN+rVV10", "program": "dft", "energy_above_hull_meV_per_atom": 22, "band_gap_eV": 0.14, "band_gap_with_spin_orbit_eV": 0.0, "magnetic_order": "none"}, "notes_on_the_results": {"notes": ["With the coupling, any gap is under 0.05 eV.", "The remaining notes are on the crystal's structure and ground state.", "Spin–orbit coupling takes the ground state's density of states at the Fermi level from 0.00 to 0.10 per eV per atom."]}, "run_times": {"this_property": ["HSE06 single point with band energies, 2 runs (5 atoms, 100 k-points): 12 s (bands at 2 k-points) and 18 s (bands at 6 k-points) on 16 vCPUs.", "HSE06+SOC single point (5 atoms, 100 k-points): 63 s on 16 vCPUs (Intel Xeon).", "Together these used 25 vCPU-minutes."]}}